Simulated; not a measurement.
{"formula": "RbTl2MoCl8", "space_group": "P2/m", "property": "effective masses", "method": {"name": "r²SCAN+U+rVV10 without spin–orbit coupling or phonons, as the bare bands' conductivity masses, averaged over each edge's carriers at 300 K", "program": "The DFT code and BoltzTraP2 26.3.1", "known_error": "We have no test on magnets, whose masses depend strongly on the functional and the U."}, "notes": ["A carrier's mass is the harmonic mean over directions.", "The distance to the next band is the least at one k-point, among the states within 0.1 eV of the edge.", "Spin–orbit coupling on its heavy atoms can change the masses markedly.", "The moments are held in their order, which a real crystal may have lost at 300 K. Another order, even of nearly the same energy, can halve or double a heavy mass.", "Values are capped at 50 mₑ. A heavier mass is only rough, and the interpolation's noise can make it far too light.", "These masses can depend strongly on the U, and with the same U two codes differed by a quarter in one of our tests. Real carriers in such a crystal may hop as small polarons, which are left out.", "The remaining notes are on the crystal's structure and ground state.", "r²SCAN+U+rVV10 can choose the wrong magnetic order, or give one to a crystal that really has none."], "caution": "Some of these results are doubtful; see the notes after them.", "structure": {"cell": {"a": 5.891, "b": 8.941, "c": 6.958, "beta": 113.23}, "sites": [["Rb", "1a", 0, 0, 0], ["Tl", "2k", 0, 0.2491, 0.5], ["Mo", "1b", 0, 0.5, 0], ["Cl", "2m", 0.2972, 0, 0.6894], ["Cl", "2n", 0.2405, 0.5, 0.7866], ["Cl", "4o", 0.2585, 0.3065, 0.2325]], "relaxed_in": "r²SCAN+U+rVV10 (U = 2.7 eV on Mo)", "starting_structure": "a calculated one from the Alexandria database"}, "values": {"electron_mass_mₑ": 2.0, "electron_masses_by_direction_mₑ": {"along c": 1.0, "along b": 2.2, "normal to the bc plane": 15}, "electron_density_of_states_mass_mₑ": 3.1, "effective_density_of_conduction_states_at_300_K_per_cm3": 1.4e+20, "distance_to_the_next_conduction_band_of_its_spin_eV": 0.21, "hole_mass_mₑ": 1.8, "hole_masses_by_direction_mₑ": {"along c": 0.79, "along b": 2.6, "normal to the bc plane": "over 50"}, "hole_density_of_states_mass_mₑ": 3.7, "effective_density_of_valence_states_at_300_K_per_cm3": 1.8e+20, "distance_to_the_next_valence_band_of_its_spin_eV": 0.27}, "ground_state": {"method": "r²SCAN+U+rVV10", "program": "dft", "energy_above_hull_meV_per_atom": 97, "magnetic_order": "antiferromagnetic"}, "notes_on_the_results": {"notes": ["Holes: 0.79 mₑ along c, 2.64 along b and 110 normal to the bc plane, with a harmonic mean of 1.81. Their density-of-states mass, with all bands and valleys, is 3.75 mₑ. At the edge's own wavevector, the next band of its spin lies 0.55 eV lower. Among the states within 0.1 eV of the edge, that vertical distance falls to about 0.27 eV.", "The gap of these bands, 0.29 eV, is well under HSE06's, 0.62, so their edges may be other states than the real ones, or have other shapes.", "The magnetic cell is twice as large as the crystal's primitive cell. That folds the bands, so the next band can be the same one, brought from another wavevector.", "The remaining notes are on the crystal's structure and ground state.", "The gap in r²SCAN+U+rVV10 may be too narrow, but a U on Mo or W can also open a gap in a crystal that is really a metal."]}, "run_times": {"this_property": ["r²SCAN+U+rVV10 single point with band energies, 6 runs (24 atoms, 72 k-points, spin-polarised): from 52 s (bands at 1 k-point) to 3.8 min (bands at 268 k-points) on 16 vCPUs (Intel Xeon), summing to 15 min.", "BoltzTraP2, band interpolation and Boltzmann transport (24 atoms, 8 bands, 490 irreducible k-points): 4 s on 4 vCPUs (Intel Xeon).", "Together these used 3.9 vCPU-hours."]}}